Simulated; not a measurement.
{"formula": "TmTe", "space_group": "Fm-3m", "property": "the optical frequencies, with the atoms that move in each", "method": {"name": "lattice dynamics at Γ, starting from the crystal as relaxed in PBE0", "program": "Our DFT code for the ground state", "in_general": "The harmonic frequencies at the zone centre of the primitive cell are calculated in the ground state's own method and magnetic order, for a metal or an insulator. They leave out the longitudinal shift, anharmonicity and the rest of the zone, so they can't show that a crystal is stable. Against 15 or more crystals' measurements, r²SCAN's and HSE06's highest frequency was typically 2 or 3% off, more if soft. Our DFT code gives the force constants, or VASP the forces on displaced atoms, from which our own scripts take them. The scripts impose the crystal's symmetry and the acoustic sum rule, and find the modes.", "caveats": ["Its ground states have the 4f electrons of Tm in the valence, without multiplets, so a moment is a spin moment alone. The real Tm²⁺ ion also has a larger orbital moment."]}, "structure": {"cell": {"a": 6.414}, "sites": [["Tm", "4a", 0, 0, 0], ["Te", "4b", 0.5, 0.5, 0.5]], "relaxed_in": "PBE0", "starting_structure": "a measured one from the Crystallography Open Database"}, "values": {"lowest_optical_vibration_at_Γ_in_cm⁻¹": null, "highest_vibration_at_Γ_without_the_longitudinal_shift_in_cm⁻¹": null}, "notes_on_the_results": {"notes": ["Optical vibrations: no result. Its electrons found their state only from a start with a U, so the response's own runs could settle in another."]}}